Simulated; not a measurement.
{"property": "core-level binding energies and their shifts (XPS)", "surface": "hydroxylated α-Al₂O₃(0001), with 15.3 bridging OH per nm²", "species": "NbF5 (niobium pentafluoride), adsorbed whole. Its Nb is bonded to 1 O of the surface. It accepts 6 hydrogen bonds. Within the slab 1 Al–O bond opened.", "structure_from": "r²SCAN+rVV10 in our DFT code relaxed it, after a search with a learned potential. It's the lowest structure found in which the adsorbate stays whole, and its reactions, which may lead lower, weren't searched for. In that functional it lies at -1.82 eV from the clean slab and the free adsorbate.", "series": ["Core levels after adsorption of compounds of Nb on hydroxylated α-Al₂O₃(0001), with 15.3 bridging OH per nm², changing the ligands", "Core levels after adsorption of the compounds MF5 on hydroxylated α-Al₂O₃(0001), with 15.3 bridging OH per nm², changing the central atom M", "Core levels after adsorption of NbF5 on the metals, nitrides and oxides that meet in selective deposition, changing the surface"], "slab": "The slab was cut from the bulk crystal, with 4 Al–O₃–Al layers, of which the lowest is held. Each outer Al was replaced by three H. Its back is bare and relaxed. Here its cell has 49 Al, 84 O, 21 H, Nb and 5 F in all, on 1.37 nm², which makes 0.73 of the added species per nm².", "definition": "A binding energy is the energy that takes one electron out of that atom's core shell, with the other electrons relaxed and the nuclei held, as in the main line of an X-ray photoelectron spectrum (XPS). It counts from the clean face's vacuum level, with the substrate's own lines held where they are on the clean face, as spectra are aligned in practice. A measured spectrum counts from the sample's Fermi level, and so lies several eV lower, so it's the distances between the lines here, the substrate's included, that compare with one. A shift is this line less the other, so that a positive one is a higher binding energy. Its initial-state part is the change in the depth of the shell's Kohn–Sham level without a hole, and its final-state part is the rest, which is negative where the hole is better screened. Satellites, multiplets and vibrations are left out.", "method": "Plane-wave PAW DFT in VASP 6.6.1, in r²SCAN, HSE06 and PBEsol, all on that one structure, with a cutoff of 450 eV, real-space projectors, Gaussian smearing of 0.05 eV, the Γ point, and the Coulomb kernel cut off across the vacuum. The PAW files are Al_GW, O, H, Nb_sv and F. Each energy is the difference of two self-consistent total energies, with and without the hole (ΔSCF). The hole is spherical and has no spin, and the rest of the core is frozen. The runs have no spin. The electron leaves the slab. Our own classical correction turns the thin slab, with a hole in every cell, into a thick solid with one hole. It treats the hole as a charge in a layered dielectric (after Komsa and Pasquarello, Phys. Rev. Lett. 110, 095505, 2013), whose permittivity is the slab's own answer to a field in r²SCAN. With a hole the bands' fillings are held, with few or no empty bands, so VASP's warnings of too few bands and of their order are expected. The energy is minimised until a step gains under 3 meV, or for at most 16 steps (twice, if those still gain over 30), in PBEsol from the ground state's orbitals, and then in each other functional from the last one's. That aims at the state which grows out of the ground state, though where the hole pulls an empty level down, electrons can drift into it. Charges are Bader's, from critic2, and count the hole's own. They're only a rough guide to a shift, since a hole makes its atom's basin swell, and the border between two atoms of one element moves easily. So a species' gain of Bader electrons overstates what the hole draws from the slab, most of all where its atom is bonded to the surface. A bond here is a distance within about 0.4 Å of the sum of two covalent radii.", "scale": "The calculation gives only differences, so each functional is made to match one measured line of each element, which no shift depends on: Nb 3d5/2 at 202.3 eV from the Fermi level in niobium (as given by the X-Ray Data Booklet), with HSE06 made to match r²SCAN on NbCl5 gas instead; F 1s at 694.31 eV in HF gas (as given by Beach, 1985); O 1s at 539.9 eV in H2O gas (as given by Ozaki et al., 2016); Al 2p3/2 at 72.7 eV from the Fermi level in aluminium (as given by Preobrajenski et al., 2021), with HSE06 made to match r²SCAN on AlCl3 gas instead. ", "known_errors": "Our lab check was on OH, water and small molecules on oxides, half of them on TiO₂. r²SCAN missed 14 measured shifts between two lines of one element in one sample by 0.30 eV on average, or 11% of their mean size (HSE06 by 0.31 eV and PBEsol by 0.29 eV), and by 1.1 at most, and had the right sign in 14 of the 14 of 0.2 eV or more. It missed 4 distances between lines of unlike elements by 0.34 eV on average, or 0.16% (HSE06 by 0.26 eV and PBEsol by 0.53 eV), and by 0.5 at most. That met our own marks. It had no case like this one, with such a species on this sort of substrate, so these values' errors may be larger. A transition metal's own line in a compound is less sure: r²SCAN missed 6 measured shifts of Ti, Cr, Fe and Co between gases by 0.45 eV on average, or 18% (HSE06 by 0.30 eV). The scale of Nb and Al is set in a metallic crystal, and carries over to other materials less well. On such scales r²SCAN's binding energies of gases were off from measurements by -0.1 to +0.1 eV for Sn, -1.2 to -0.3 eV for Ti, -1.1 to -0.3 eV for Cr, +0.3 to +0.4 eV for Fe and +0.2 to +0.9 eV for Co (at most 0.3%), and no other element was tested. A distance between such a line and another element's has that error too, and shifts between like compounds should be surer. On the molecules by which we chose the PAW files, r²SCAN's shifts differed on average from those of all-electron PySCF, whose whole core relaxes, by 0.12 eV for Nb (5%; 2 molecules; 0.08 eV in the final-state part alone), 0.03 eV for F (3%; 8 molecules; 0.01 eV in the final-state part alone), 0.03 eV for O (2%; 8 molecules; 0.05 eV in the final-state part alone) and 0.15 eV for Al (6%; 6 molecules; 0.09 eV in the final-state part alone). In tests on a few insulators and semiconductors, a line moved by 0.03 eV on average and 0.16 at most with the holes twice as far apart, at the same coverage (21 holes, in PBEsol); by 0.03 eV on average and 0.10 at most with a thicker slab (9 holes, in PBEsol); by 0.01 eV on average and 0.08 at most with a finer k-mesh (15 holes, in PBEsol); by 0.03 eV on average and 0.13 at most with a cutoff of 600 eV and exact projectors (9 holes, in r²SCAN). Between our thin slabs of one compound, the distance of the substrate's own lines from each other varies by up to about 0.4 eV (0.7 in SrTiO₃). No shift of a surface species from a free molecule was checked against measurements, and such a one also has the error of the face's vacuum level. The lines are for this coverage, and include the field of the species in the other cells. In three PBEsol tests outside metals, a quarter of the coverage moved a line by 0.14 to 0.37 eV, or 14 to 27% of the species' change to the vacuum level. A line also depends on its structure: bonds 0.02 Å shorter moved one molecule's Hf 4f by 0.22 eV.", "substrate": {"about": "Its own lines are of a hole on one atom near the clean slab's middle, which is only 4 Å under its outermost atoms, moved by their initial-state shifts to the mean of that element's atoms there.", "binding_energy_eV": {"Al 2p3/2": {"r²SCAN": 77.52, "HSE06": 77.42, "PBEsol": 77.28}, "O 1s": {"r²SCAN": 534.24, "HSE06": 534.16, "PBEsol": 534.34}}, "standard_deviation_of_those_atoms'_levels_in_r²SCAN_eV": {"Al": 0.13, "O": 0.04}, "electronic_permittivity_in_the_slab's_middle_in_r²SCAN": 3.1, "change_of_the_vacuum_level_from_the_clean_face's_in_r²SCAN_eV": 1.1}, "lines": [{"line": "Nb 3d5/2", "atom": "Nb1", "which_is": "Nb in NbF5, bonded to 5 F, and to O of the surface", "atoms_like_it_with_itself": 1, "bond_lengths_ang": {"F": [1.86, 1.89, 1.89, 1.9, 1.92], "surface O": [2.12]}, "height_over_the_clean_face's_outermost_heavy_atom_ang": 2.5, "binding_energy_eV": {"r²SCAN": null, "HSE06": null, "PBEsol": null}}, {"line": "F 1s", "atom": "F2", "which_is": "F in NbF5, bonded to Nb", "atoms_like_it_with_itself": 5, "bond_lengths_ang": {"Nb": [1.89]}, "hydrogen_bonds": ["accepted from O, 1.88 Å from the H"], "height_over_the_clean_face's_outermost_heavy_atom_ang": 2.5, "doubt": "Its energy was slow to settle, probably as electrons drifted into a level that the hole pulls down. So every functional's value may include some or all of that transfer, and a measured line may be split, or lie higher. ", "binding_energy_eV": {"r²SCAN": 690.07, "HSE06": 690.09, "PBEsol": 690.03}, "shifts": [{"from": "free NbF5's F bonded to Nb (the mean of 5 such atoms, at 692.94 eV in r²SCAN, which lie from 692.44 to 693.28)", "eV": {"r²SCAN": -2.87, "HSE06": -2.89, "PBEsol": -2.9}, "initial-state_part_in_r²SCAN_eV": -1.76, "final-state_part_in_r²SCAN_eV": -1.11}], "in_r²SCAN": {"bader_charge_without_and_with_the_hole_e": [-0.66, 0.03], "species'_gain_of_bader_electrons_with_the_hole": 0.17, "range_of_the_like_atoms'_initial-state_shifts_from_this_one_eV": [-0.06, 0.02], "correction_for_the_hole's_images_already_included_eV": 2.51}}, {"line": "O 1s", "atom": "O3", "which_is": "surface O bonded to H and Al, and to Nb of the species", "atoms_like_it_with_itself": 1, "bond_lengths_ang": {"H": [1.0], "Al": [1.96], "species Nb": [2.12]}, "hydrogen_bonds": ["donated to O, 1.89 Å from the H", "donated to O, 2.15 Å from the H"], "height_over_the_clean_face's_outermost_heavy_atom_ang": 0.4, "binding_energy_eV": {"r²SCAN": 536.37, "HSE06": 536.37, "PBEsol": 536.32}, "shifts": [{"from": "the substrate's own line", "eV": {"r²SCAN": 2.13, "HSE06": 2.21, "PBEsol": 1.98}, "initial-state_part_in_r²SCAN_eV": 1.97, "final-state_part_in_r²SCAN_eV": 0.16}], "in_r²SCAN": {"bader_charge_without_and_with_the_hole_e": [-1.42, -0.9], "correction_for_the_hole's_images_already_included_eV": 2.31}}], "agreement_of_the_functionals": {"shifts_whose_sign_they_agree_on": 2, "shifts_whose_sign_they_disagree_on": 0, "their_mean_span": "0.13 eV, or 5% of the shifts' mean size"}, "clean_face's_top_atoms'_binding_energies_in_r²SCAN_eV": ["O bonded to H and 2 Al, 0.0 Å deep: 535.89", "O bonded to 4 Al, 2.2 Å deep: 534.48"], "structure": {"about": "In Å, with z along the outward normal. The atoms with lines are numbered, and the rest of the species and the slab's nearest atoms follow.", "cell_ang": [[12.576, 0.0, 0.0], [-6.288, 10.891, 0.0], [0.0, 0.0, 21.0]], "atoms": ["Nb1 0.00 0.00 0.00", "F2 -0.65 -1.78 -0.03", "O3 0.02 0.01 -2.12", "F 1.78 -0.65 -0.06", "F -1.80 0.66 -0.12", "F 0.65 1.78 -0.09", "F -0.02 0.05 1.85", "H 0.77 0.61 -2.35", "H -0.74 -2.76 -1.63", "H -2.65 -0.02 -1.66", "H 1.02 2.82 -1.64", "H -1.75 1.90 -1.62", "Al 0.22 -1.47 -3.37", "H 1.99 -1.80 -1.65", "H 2.95 0.27 -1.64", "Al -1.67 0.66 -3.81", "O -0.95 -2.56 -2.55", "O 1.77 -1.96 -2.57", "O 0.87 2.75 -2.59", "O 2.65 0.54 -2.51", "O -1.79 2.06 -2.56", "O -2.73 -0.32 -2.56", "O 1.31 -0.48 -4.59", "O -1.16 -0.94 -4.59", "O -0.42 1.75 -4.64", "Al 2.93 -0.95 -3.71", "H -3.04 -2.41 -2.47", "Al -0.68 3.22 -3.38", "H -1.67 -4.81 -1.63", "O 4.29 -1.48 -2.49"]}, "run_times": ["the ground state of a slab in VASP, in PBEsol and then r²SCAN and then HSE06, with its answer to a field (160 atoms): 1,847 s on 16 vCPUs (Intel Xeon).", "a core hole of a slab in VASP, in PBEsol and then r²SCAN and then HSE06, 3 runs (160 atoms): 1,187 to 1,448 s each on 16 vCPUs (AMD EPYC)."]}